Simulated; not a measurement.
{"formula": "ZrSiO4", "space_group": "I4_1/a", "property": "point defect", "of": {"defect": "Si on Zr's site"}, "method": {"name": "HSE06 supercell at one k-point, with the atoms held where r²SCAN left them after a search in PBEsol, and corrected for its size", "program": "VASP 6.6.1, with our DFT code for the band gap and the permittivities, and pydefect 0.10.1 for the correction", "known_error": "This sort of defect wasn't checked systematically, but donors' levels deeper than 0.1 eV were 0.3 eV from measured ones on average, and anion vacancies' 0.5 eV."}, "notes": ["Charges from +4 to −2 were calculated, in a supercell of 96 atoms whose images lie 9.5 Å apart. There, at one mean-value k-point, away from Γ, VASP relaxed 22 defect structures with PBEsol, and then, with r²SCAN, the best at each charge that the defect held. A relaxation stops, often at its first step in the second functional, once it is predicted to gain under 4 meV more in the first or 8 meV in the second, and that gain is counted. One that runs out of steps may have up to 50 meV left. The size correction (after Kumagai and Oba) uses a static permittivity of 13.6 to 15.6 by axis.", "An electron that might trap itself beside it wasn't sought. This Si has no valence electron left to give once the defect's charge is 0, so at +2 the further holes are on the host's atoms, some of which may have formed a new bond. Only the nearest neighbours are listed, so longer bonds may be left out.", "The remaining notes are on the crystal's structure and ground state.", "The measured crystal that matches it was made under high pressure, and may be only metastable at normal pressure.", "A real form can lie above another if it is made at high pressure or temperature. DFT can also misrank two forms, as r²SCAN puts rutile above anatase, and hcp Co above bcc.", "The gap in r²SCAN is typically 20 to 30% too narrow, by our tests."], "caution": "Some of these results are doubtful; see the notes after them.", "structure": {"origin_choice": 2, "cell": {"a": 4.739, "c": 10.534}, "sites": [["Zr", "4a", 0, 0.25, 0.125], ["Si", "4b", 0, 0.25, 0.625], ["O", "16f", 0.1569, 0.0087, 0.2977]], "relaxed_in": "r²SCAN", "starting_structure": "a measured one from the Crystallography Open Database"}, "values": {"host_band_gap_eV": 5.98, "stable_charges": [3, 2, 0, -1, -2], "transition_levels": [{"charges": "+3/+2", "above_valence_band_eV": 0.78, "below_conduction_band_eV": 5.19}, {"charges": "+2/0", "above_valence_band_eV": 1.67, "below_conduction_band_eV": 4.31}, {"charges": "0/-1", "above_valence_band_eV": 4.45, "below_conduction_band_eV": 1.53}, {"charges": "-1/-2", "above_valence_band_eV": 4.76, "below_conduction_band_eV": 1.22}]}, "ground_state": {"method": "r²SCAN", "program": "our DFT code", "energy_above_hull_meV_per_atom": 69, "magnetic_order": "none"}, "notes_on_the_results": {"notes": ["VASP then ran HSE06 on seven of the defect's structures and on the perfect cell, with the atoms held. Those are the states that were stable in r²SCAN or might become so, and the hybrid hasn't tested any other charge. The valence-band top is the perfect cell's highest level, moved by r²SCAN's step from its k-point to the true top, and the gap of 6.0 eV is HSE06's by our DFT code.", "As the Fermi level rises through the gap, the defect's charge goes from +3 to +2, then 0, then −1, then −2. (+3/+2) lies 0.78 eV above the valence-band top and 5.19 eV below the conduction-band bottom. (+2/0) lies 1.67 eV above the valence-band top and 4.31 eV below the conduction-band bottom. It takes more than one electron at once (negative U), and there the charge +1 lies 0.70 eV higher. (0/−1) lies 4.45 eV above the valence-band top and 1.53 eV below the conduction-band bottom. (−1/−2) lies 4.76 eV above the valence-band top and 1.22 eV below the conduction-band bottom.", "Counting from the valence-band top, the study from r²SCAN's energies, in the same gap, has (+3/+2) at 1.01 eV; (+2/0) at 1.55 eV; (0/−1) at 4.50 eV; (−1/−2) at 4.95 eV.", "At a charge of 0, it has 6 O at 1.82 to 2.02 Å, where Zr had 8 O at 2.15 to 2.27 Å (of which 2 O are now 2.84 Å away), and lies 0.5 Å off the site. At a charge of −1, with one unpaired electron and 58% of the atoms' spin on one Si, it has 4 O at 1.75 to 1.92 Å, where Zr had 8 O at 2.15 to 2.27 Å (of which 4 O are now 2.56 to 2.95 Å away), and lies 0.6 Å off the site. At a charge of −2, it has 4 O at 1.91 to 2.29 Å, where Zr had 8 O at 2.15 to 2.27 Å (of which 4 O are now 2.61 to 2.90 Å away), and lies 0.5 Å off the site. At a charge of +2, it has 6 O at 1.76 to 1.88 Å, where Zr had 8 O at 2.15 to 2.27 Å (of which 2 O are now 2.64 to 3.01 Å away), and lies 0.5 Å off the site, and one O atom has moved 1.1 Å towards the defect's site. At a charge of +3, with one unpaired electron and 73% of the atoms' spin on two O, it has 6 O at 1.74 to 1.88 Å, where Zr had 8 O at 2.15 to 2.27 Å (of which 2 O are now 2.74 to 2.99 Å away), and lies 0.6 Å off the site, and one O atom has moved 1.2 Å towards the defect's site.", "At a charge of +3, HSE06 leaves a force of 1.5 eV/Å, net of any in the perfect cell, on an atom, so that state might gain up to some tenths of an eV by relaxing.", "In the study in r²SCAN, but for the move of the valence-band top to HSE06's, the last hole at a charge of +3 is bound hardly more deeply, if at all, than one that traps itself in the perfect crystal, which gains 0.44 eV with its self-interaction avoided. So it may belong or pass to the host, and that charge may not be stable. HSE06 often makes so wide a gap too narrow, by a few tenths of an eV or, in the widest, by over 2 eV, so levels may lie further from one edge or both than is given, and one just inside the true gap may be missed.", "The remaining notes are on the crystal's structure and ground state.", "The crystal lies 69 meV per atom above another structure of this formula, a measured one (COD 9005518) in space group I4_1/amd."]}, "run_times": {"this_property": ["Our DFT code, r²SCAN single point (12 atoms, 75 k-points): 5 s on 4 vCPUs (AMD EPYC).", "Our DFT code, HSE06 single point with band energies (12 atoms, 4×4×4 k-mesh, bands at 2 k-points): 21 s on 16 vCPUs (AMD EPYC).", "Our DFT code, r²SCAN single point with band energies (12 atoms, 147 k-points, bands at 4 k-points): 6 s on 4 vCPUs (AMD EPYC).", "Our DFT code, r²SCAN DFPT Γ-point phonons, permittivity and Born charges with their ground state (12 atoms, 75 k-points, further k-points of its own for the field's response): 12 s on 16 vCPUs (AMD EPYC).", "pydefect, finite-size charge corrections, 39 runs: 2 to 7 s each on 4 vCPUs (AMD EPYC), summing to 1.9 min.", "Its runs, timed or not, include those on the perfect crystal, and the semilocal search for the defect's structures."]}}